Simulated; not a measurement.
{"formula": "Ba2OS", "space_group": "R-3m", "property": "relaxed structure and formation energy", "method": {"name": "r²SCAN+rVV10", "program": "dft"}, "notes": ["A learned potential took the relaxation's first steps, and DFT finished it. No distortion of lower symmetry was looked for, except any that an order of spins or orbitals brings, so the crystal may be unstable against one.", "The hull is built from a list of measured and predicted phases of these elements, in the same method. Most of those were relaxed by a learned potential and then loosely by DFT, which in a few left the potential's cell as it was.", "The formation energy is relative to bcc Ba, O₂ molecules and orthorhombic S₈.", "The gap in r²SCAN+rVV10 is typically 20 to 30% too narrow, by our tests."], "structure": {"cell": {"a": 4.184, "c": 20.736}, "sites": [["Ba", "6c", 0, 0, 0.2614], ["O", "3a", 0, 0, 0], ["S", "3b", 0, 0, 0.5]], "relaxed_in": "r²SCAN+rVV10", "before_relaxation": {"source": "a calculated one from the Open Quantum Materials Database", "space_group": "R-3m", "cell": {"a": 4.209, "c": 21.021}, "sites": [["Ba", "6c", 0, 0, 0.2606], ["O", "3a", 0, 0, 0], ["S", "3b", 0, 0, 0.5]]}}, "values": {"formation_energy_eV_per_atom": -2.554, "energy_above_hull_meV_per_atom": 85, "cohesive_energy_eV_per_atom": 5.15, "band_gap_eV": 2.35, "gap_is_direct": false, "least_direct_gap_eV": 2.43, "density_g_per_cm3": 5.11, "volume_Å3_per_atom": 26.2, "magnetic_order": "none", "dimensions_of_bonding": 3, "is_polar": false, "nearest_neighbours_Å": {"Ba–O": 2.84, "Ba–S": 3.11}, "neighbours": {"Ba": "3 O at 2.84 Å and 3 S at 3.11 Å [BaO₃S₃ octahedron, angles 84 to 95°]", "O": "6 Ba at 2.84 Å", "S": "6 Ba at 3.11 Å"}, "shortest_distances_of_other_pairs_Å": {"Ba–Ba": 3.84}, "lowest_mixture_of_other_formulas": [{"formula": "BaO", "space_group": "Fm-3m", "share_of_atoms": 0.5, "formation_energy_eV_per_atom": -2.831, "structure_is_from": "the Materials Project"}, {"formula": "BaS", "space_group": "Fm-3m", "share_of_atoms": 0.5, "formation_energy_eV_per_atom": -2.448, "structure_is_from": "the Materials Project"}], "energy_above_that_mixture_meV_per_atom": 85}, "notes_on_the_results": {"notes": ["Through its 3 O and 3 S, Ba shares edges with 12 Ba, and corners with 6 Ba (Ba–O/S–Ba 180°).", "Another structure of this formula, one built by analogy with a form of Ba₂OTe, in space group P4/nmm, lies 11 meV per atom above the crystal.", "No moments survive from a start with parallel spins.", "The band gap is indirect, from Γ to the zone-boundary point k = (0, 0.5, 1). The least direct gap lies at the zone-boundary point k = (0, 0.5, 1). Here k is in the reciprocal axes of the conventional cell."], "on_the_method": {"known_error": "On compounds with a large volume per atom in our tests, it missed measured formation enthalpies by 0.06 eV per atom and volumes by 1.7% on average. Its competing phases and elements may have used any of our builds. Put on one zero, their energies agreed within 0.13 meV per atom in nine of ten, but about one magnetic run in fifty ended in another state."}}, "run_times": {"relaxation_and_ground_state": ["The learned potential PET-MAD, first guess at the structure, which DFT may not use (4 atoms): 15 s on 4 vCPUs (AMD EPYC).", "r²SCAN+rVV10 single point, 2 runs (4 atoms): 11 s (108 k-points, spin-polarised) and 11 s (392 k-points) on 4 vCPUs (Intel Xeon).", "r²SCAN+rVV10 relaxation (4 atoms, 108 k-points, 5 steps): 8 s on 4 vCPUs (Intel Xeon).", "r²SCAN+rVV10 single point with band energies, 2 runs (4 atoms, 108 k-points): 5 s (bands at 8 k-points) and 7 s (bands at 68 k-points) on 4 vCPUs (Intel Xeon).", "Together these used 3.8 vCPU-minutes."]}}